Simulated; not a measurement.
{"material": "amorphous Ti₈₂Bi₁₈ oxide", "nominal_atomic_percent": {"Bi": 6.19, "O": 65.64, "Ti": 28.18}, "how_its_cells_were_made": "The learned potential PET-MAD-S 1.6 cooled 6 melts of about 99 atoms (starting temperature 2900 to 3500 K) at 64 to 77 K/ps, with its pressure corrected to DFT's, to 45% of their starting temperature, and then to 300 K in a few ps. VASP, in r²SCAN+rVV10 without spin, then relaxed each glass's atoms and volume at 0 K. Springs kept the hot anions from pairing. So fast a quench leaves more disorder than a real glass has, and the composition may really crystallise or unmix.", "cell": "Number 6 of 6. One cell's values scatter about the glass's.", "atoms_in_the_cell": {"Bi": 6, "O": 65, "Ti": 28}, "structure": {"method": "A learned potential's quench, last relaxed in r²SCAN+rVV10 by our DFT code.", "cubic_cell_side_angstrom": 10.646, "positions_angstrom": {"Bi": [[10.34, 0.8, 5.25], [5.51, 4.06, 7.52], [5.77, 10.56, 7.46], [6.88, 5.46, 0.83], [2.25, 9.26, 5.89], [1.82, 8.57, 2.33]], "O": [[6.99, 1.9, 6.7], [7.68, 1.32, 9.22], [8.91, 5.29, 5.43], [1.59, 0.25, 8.47], [1.71, 4.39, 6.44], [6.39, 4.03, 4.95], [8.76, 4.12, 3.07], [2.71, 3.85, 3.51], [9.38, 0.41, 7.34], [5.39, 9.61, 10.39], [0.58, 6.73, 6.42], [6.53, 9.3, 3.39], [2.87, 9.7, 10.63], [4.08, 5.65, 7.12], [3.07, 1.42, 4.03], [4.7, 5.35, 1.19], [8.78, 7.19, 7.38], [9.77, 8.81, 1.33], [4.25, 10.27, 5.9], [0.67, 3.14, 1.91], [7.03, 7.83, 0.59], [2.0, 3.05, 8.83], [10.33, 5.04, 8.7], [2.12, 5.84, 8.96], [2.67, 6.47, 2.78], [1.16, 7.53, 0.03], [8.76, 2.16, 4.58], [6.43, 5.68, 2.93], [10.5, 0.44, 0.19], [9.02, 10.29, 3.63], [5.19, 8.37, 7.73], [5.89, 1.14, 4.23], [4.68, 10.51, 2.06], [7.93, 4.04, 8.16], [4.81, 7.94, 1.94], [10.22, 5.19, 1.06], [0.62, 8.03, 3.99], [0.7, 2.65, 4.4], [9.91, 9.23, 9.03], [6.55, 6.09, 6.51], [4.14, 7.17, 9.96], [3.13, 9.31, 3.85], [9.69, 8.87, 5.78], [9.19, 6.79, 10.03], [1.65, 1.68, 6.44], [7.3, 9.54, 6.2], [6.69, 6.26, 9.18], [0.77, 0.33, 2.72], [2.02, 5.0, 0.65], [7.99, 3.46, 0.36], [4.58, 4.12, 9.47], [8.32, 7.31, 4.21], [9.89, 3.08, 6.55], [5.72, 1.64, 0.56], [2.87, 1.57, 1.13], [3.11, 7.35, 5.77], [0.31, 5.35, 3.91], [7.46, 8.97, 8.89], [8.88, 1.69, 1.78], [10.16, 2.32, 8.89], [2.27, 8.21, 7.91], [7.75, 10.29, 0.93], [3.87, 2.68, 6.62], [5.39, 7.0, 4.56], [4.16, 1.01, 9.03]], "Ti": [[8.43, 5.89, 8.49], [6.14, 9.33, 1.59], [7.45, 1.58, 0.37], [9.7, 10.64, 1.82], [7.09, 5.8, 4.71], [7.96, 9.11, 4.48], [5.92, 8.04, 9.5], [9.82, 3.92, 4.65], [9.45, 3.51, 1.56], [1.59, 4.9, 2.58], [3.59, 5.32, 10.26], [2.77, 1.7, 8.02], [10.58, 0.41, 9.05], [2.56, 8.21, 9.69], [2.45, 2.98, 5.36], [1.82, 1.85, 2.56], [4.12, 0.53, 0.24], [2.18, 6.28, 7.11], [4.36, 0.13, 3.91], [8.84, 9.09, 7.41], [4.61, 6.49, 2.82], [0.5, 5.86, 10.29], [6.98, 2.34, 4.91], [0.51, 3.62, 7.84], [8.77, 8.55, 10.49], [4.98, 7.09, 6.36], [10.17, 6.99, 4.97], [8.49, 2.33, 7.9]]}}, "density": {"method": "The volume that VASP's r²SCAN+rVV10 gave after the learned potential's quench.", "known_error": "It was 4% from the measured density (root mean square) in 45 oxide glasses and dense films.", "g_per_cm3": 5.0}, "thermal_conductivity": {"method": "Calculated by the harmonic theory of Allen and Feldman, in r²SCAN+rVV10 without spin, by our plane-wave PAW DFT code. That relaxed the cell's atoms again at its volume, to 0.003 eV/Å, and found its force constants by perturbation theory, at 500 eV and Γ. They were interpolated to 4×4×4 wavevectors, with the long-ranged forces of the Born charges. A mode's diffusivity sums its couplings to the others by the heat flux, and we gave that sum's delta function a Gaussian's standard deviation of 1.2 meV, which is four spacings of the lower half of the modes. The modes have Bose–Einstein statistics, and the structure is frozen at every temperature. Anharmonicity, the long free paths of sound waves, any electrons' heat and a film's interfaces are left out.", "known_error": "It usually reads low, and it failed its check on films. For about 55 bulk oxide glasses at room temperature, it gave a median 0.8 of the measured value, and 0.65 to 1.1 for eight in ten. About a quarter of those were measured as diffusivities, which we multiplied by our own heat capacities. For 19 oxide and nitride films the median was 0.8 too, but that range was 0.5 to 1.6, and it predicted the changes between one laboratory's films no better than assuming none. In–Zn and In–Ga–Zn oxides read 0.45 to 0.75, and no oxide of Hf or Zr could be checked. Other temperatures are nearly unchecked, and the cold values can be much lower still, as Si₃N₄'s was at 100 K.", "cautions": ["Some of these results are doubtful; see the notes after them."], "at_300_k_w_per_m_k": 1.03, "along_x_y_and_z_at_300_k_w_per_m_k": [1.0, 1.04, 1.05], "by_temperature_w_per_m_k": {"100 K": 0.464, "150 K": 0.677, "200 K": 0.834, "250 K": 0.947, "300 K": 1.03, "400 K": 1.13, "500 K": 1.19, "600 K": 1.22}, "notes_on_the_results": {"cautions": ["In this cell, some interpolated modes away from Γ are imaginary, and are left out."]}}, "dielectric_response": {"method": "Perturbation theory in r²SCAN+rVV10 by our DFT code, on a shifted 2×2×2 mesh, with the ions' part from the harmonic modes at Γ. One soft mode can dominate that part in a cell.", "known_error": "These weren't themselves checked against measurements. In 356 oxide cells both constants were a median 2% above those of a method in VASP, whose static constant erred by about 25% against measured oxides. That one was 1.6 to 1.8 times too high for five of nine films with much La or Zr, and only 0.4 to 0.6 of the four highest measured constants, those of Nb₂O₅, SrTa₂O₆, LaLuO₃ and a bismuth borate.", "electronic_dielectric_constant": 5.65, "static_dielectric_constant": 43.1, "mean_born_charges_e": {"Bi": 4.77, "O": -2.73, "Ti": 5.31}}, "run_times": ["r²SCAN+rVV10 relaxation, perturbation theory with a field and Allen–Feldman sums in our DFT code (99 atoms): 606 s on 16 vCPUs (AMD EPYC)."]}